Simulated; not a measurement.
{"material": "amorphous SiO₂/largely crystalline HfO₂ with an oxide layer of 75% Ce and 25% Lu", "family": "dipole layers between amorphous silica and largely crystalline hafnia", "design": {"dopant": "Lu", "codopant": "Ce", "share": 75}, "added_cations_1e14_per_cm2": {"Ce": 5.44, "Lu": 1.81}, "method": "Learned potentials made this structure. NEP89 quenched the two films, and PET-MAD relaxed them, and then, with every mass set to 25 u, melted the middle of the stack at 5000 K, held it at 3200 K for 4.5 ps, cooled it to 1400 K in 9 ps and then to 100 K, and relaxed it. r²SCAN at 500 eV (PAW, Γ point, dipole correction) then relaxed it for up to 12 steps, towards 0.12 eV/Å. Atoms tagged 0 stayed where the potentials put them, and those tagged 2 moved as one body. The undoped stacks' and crystalline oxides' values were calculated beforehand in the DFT code, with the same PAW files. A threshold shift is the vacuum step of a blank, which is the same stack with a layer of HfO₂, less this stack's.", "check_against_measurements": "This method missed its check: for six elements, differences between mean shifts were 0.32 V off, where 0.25 was allowed and predicting no change gives 0.44. That supports a large change's direction, and not its size. The other quantities are unchecked. No measured shift was compared for Ce. No measured shift was compared for Lu.", "limits": "There is no silicon channel, gate metal or fixed charge, and the layer was put at the interface by hand. The potentials have no explicit long-range electrostatics. PET-MAD's energies favour large dipoles more than r²SCAN's do, so it probably exaggerates differences between layers. The slab's free faces can set its gap. The melt's height is fixed by an assumed volume for each oxide, which the added thickness mostly repeats.", "note": "This is one small glass. Its step scatters from glass to glass by 0.6 to 1.2 V, depending on the layer, so only the mean of many is a prediction. A state's shares are as the DFT code divides it among the atoms, and another division would give other shares.", "zero_of_the_shifts": "The blank only adds HfO₂ to HfO₂, which should shift nothing, yet its vacuum step lies 0.26 ± 0.05 V from that of the stack with no layer, for an unknown cause. So the zero of these shifts is unsure by about that much, and those from the blank were mostly more negative than the measured ones.", "threshold_shift_of_all_cells_V": {"mean": -0.427, "standard_error": 0.062, "cells": 127, "mean_from_the_stack_with_no_layer": -0.159}, "r2SCAN": {"vacuum_step_hafnia_less_silica_eV": -1.069, "slab_gap_eV": 1.242, "highest_filled_state_shares": {"O": 0.95, "Si": 0.0, "Hf": 0.04, "Ce": 0.01, "Lu": 0.0}, "lowest_empty_state_shares": {"O": 0.04, "Si": 0.0, "Hf": 0.0, "Ce": 0.96, "Lu": 0.0}, "threshold_shift_V": -0.76, "largest_force_left_eV_per_angstrom": 0.492, "dopants": {"Ce": {"effective_coordination_number": 5.76, "oxygen_bond_angstrom": 2.279, "share_of_its_oxygens_on_Si": 0.35, "share_of_its_oxygens_on_Hf": 0.68}, "Lu": {"effective_coordination_number": 4.66, "oxygen_bond_angstrom": 2.178, "share_of_its_oxygens_on_Si": 0.64, "share_of_its_oxygens_on_Hf": 0.45}}, "Si_O_Si_bridges": 40, "oxygens_on_one_Si": 16, "O_O_bonds": 0}, "structure_from_the_learned_potentials": {"cell_angstrom": [10.5, 10.5, 29.0], "elements": "O O Si O O Si O O O O Si Si O Si O O Si Si Si O Si O O O Si Si O O O O Si Si O O O O Si O O O O O Si O Si Si O Si O O O O Si O O O O O O O O Si O Si Si Si O O Si O O O O O Hf O O O O O O Hf Hf Hf Hf O Hf Hf O O O O O O O Hf O Hf O O O O O O Hf O Hf Hf O O Hf O Hf O O O O O Hf Hf Hf O O Hf O O O Hf O O O Hf Hf O O Hf O O O O Hf Hf O O O O O O O O Ce Lu O O O O Ce O Ce O O Ce Ce O Lu O Ce", "tags": "10011100110111100111001010010100011010000001010000110001011001111111010121122121211112211111222221211221122211222122111111112222111221221211222211111111111111111111111", "positions_angstrom": [[0.065, 5.061, 17.075], [4.109, 6.675, 7.136], [1.584, 4.051, 7.66], [1.789, 7.091, 9.833], [10.22, 5.5, 10.512], [1.36, 5.624, 10.307], [2.352, 7.379, 5.383], [8.678, 5.124, 7.276], [2.287, 5.263, 11.576], [3.049, 1.473, 9.911], [1.629, 8.667, 6.104], [8.878, 4.56, 10.596], [3.448, 8.077, 12.403], [1.936, 8.606, 9.29], [10.203, 9.627, 12.439], [1.655, 8.47, 7.73], [7.398, 9.168, 8.192], [4.921, 7.482, 11.965], [0.592, 10.416, 11.342], [7.795, 4.042, 17.953], [3.836, 0.393, 5.961], [2.869, 3.189, 7.192], [4.971, 6.354, 10.819], [0.127, 3.354, 7.495], [6.065, 5.641, 14.195], [7.943, 5.652, 5.912], [7.91, 9.407, 5.092], [0.839, 9.531, 10.029], [6.96, 10.434, 7.272], [1.886, 0.34, 12.272], [5.672, 6.67, 7.556], [6.789, 10.482, 5.652], [5.194, 10.15, 5.411], [3.371, 9.337, 9.444], [0.86, 7.029, 13.252], [5.534, 3.272, 6.318], [2.342, 7.645, 13.605], [0.074, 8.82, 5.616], [6.182, 8.06, 8.252], [6.534, 6.389, 6.225], [7.602, 4.289, 5.04], [2.514, 9.981, 5.709], [3.943, 3.288, 5.962], [5.727, 8.726, 11.367], [9.007, 8.393, 5.818], [7.005, 10.47, 13.68], [3.984, 0.674, 7.567], [2.973, 6.073, 6.13], [8.116, 2.613, 6.943], [3.692, 1.853, 5.207], [9.237, 2.459, 20.354], [1.792, 4.407, 9.264], [9.042, 3.619, 7.791], [3.614, 4.779, 5.308], [7.008, 1.477, 5.007], [5.131, 3.788, 10.47], [8.846, 6.849, 5.266], [6.807, 1.888, 19.184], [10.407, 1.346, 10.918], [8.65, 8.45, 7.417], [5.913, 5.393, 8.524], [3.93, 0.371, 9.18], [9.12, 3.561, 11.886], [10.358, 2.436, 12.117], [6.47, 10.006, 10.748], [5.86, 5.147, 10.153], [5.917, 4.15, 13.527], [5.42, 0.366, 9.869], [7.038, 2.917, 5.777], [7.677, 9.607, 9.716], [1.665, 5.462, 6.881], [7.049, 0.26, 12.054], [0.468, 5.899, 23.986], [4.292, 0.516, 18.032], [0.615, 3.412, 16.122], [8.109, 7.64, 21.978], [5.388, 0.645, 22.173], [5.528, 9.911, 14.139], [8.153, 2.388, 23.932], [4.126, 9.463, 20.355], [0.463, 2.399, 23.992], [8.359, 0.666, 19.894], [0.073, 6.149, 18.671], [7.435, 7.813, 19.79], [4.453, 3.312, 14.886], [0.461, 9.401, 23.993], [6.861, 4.139, 23.559], [5.107, 0.655, 19.775], [6.758, 9.832, 19.881], [5.781, 7.707, 18.634], [5.708, 6.912, 13.271], [10.335, 4.37, 14.44], [8.109, 4.137, 21.974], [8.153, 9.385, 23.938], [5.388, 4.144, 22.169], [1.611, 7.65, 23.564], [0.138, 0.647, 22.176], [7.473, 1.998, 17.126], [2.859, 7.656, 21.977], [4.186, 2.4, 20.316], [8.836, 7.541, 18.354], [8.109, 0.636, 21.98], [5.388, 7.648, 22.171], [1.135, 1.275, 15.647], [1.51, 5.033, 13.511], [0.136, 7.649, 22.177], [4.273, 2.395, 22.459], [6.859, 7.64, 23.562], [1.373, 10.424, 18.166], [1.983, 2.924, 17.765], [1.609, 0.649, 23.567], [8.158, 5.884, 23.933], [9.524, 2.394, 22.461], [6.668, 7.541, 16.206], [5.712, 2.393, 23.986], [2.904, 9.401, 23.937], [10.022, 8.861, 16.164], [6.17, 3.07, 16.069], [8.078, 4.15, 19.895], [10.236, 9.367, 18.141], [3.277, 4.188, 19.644], [7.245, 1.449, 14.3], [3.549, 8.284, 17.403], [2.524, 1.141, 17.19], [2.86, 4.147, 21.973], [2.909, 5.9, 23.928], [2.906, 2.402, 23.935], [9.526, 5.893, 22.46], [4.485, 4.425, 18.1], [9.368, 9.405, 20.201], [1.813, 5.467, 19.319], [9.522, 9.396, 22.464], [6.858, 0.64, 23.564], [6.923, 5.794, 19.814], [5.716, 5.893, 23.983], [4.276, 5.896, 22.455], [4.16, 5.847, 20.353], [0.138, 4.144, 22.175], [9.506, 5.52, 20.24], [1.011, 7.89, 18.783], [1.614, 4.147, 23.562], [4.272, 9.397, 22.462], [5.711, 9.392, 23.99], [2.859, 0.654, 21.98], [2.965, 6.291, 14.217], [6.741, 0.147, 16.802], [5.082, 5.394, 15.478], [8.803, 3.525, 9.362], [2.206, 9.072, 14.419], [2.402, 3.854, 15.023], [8.194, 3.357, 14.202], [8.465, 7.636, 15.278], [1.243, 3.211, 12.294], [8.131, 9.403, 14.188], [9.049, 0.586, 18.041], [3.862, 1.404, 15.522], [5.348, 9.187, 16.736], [9.824, 1.748, 13.477], [6.088, 5.558, 17.521], [9.135, 2.622, 16.082], [7.441, 5.288, 10.72], [3.242, 7.695, 19.394], [0.032, 10.262, 14.427], [3.977, 2.384, 13.076], [3.264, 3.135, 11.106], [7.673, 5.687, 14.575], [3.57, 0.302, 13.586]]}, "structure_after_r2SCAN": {"cell_angstrom": [10.5, 10.5, 29.0], "elements": "O O Si O O Si O O O O Si Si O Si O O Si Si Si O Si O O O Si Si O O O O Si Si O O O O Si O O O O O Si O Si Si O Si O O O O Si O O O O O O O O Si O Si Si Si O O Si O O O O O Hf O O O O O O Hf Hf Hf Hf O Hf Hf O O O O O O O Hf O Hf O O O O O O Hf O Hf Hf O O Hf O Hf O O O O O Hf Hf Hf O O Hf O O O Hf O O O Hf Hf O O Hf O O O O Hf Hf O O O O O O O O Ce Lu O O O O Ce O Ce O O Ce Ce O Lu O Ce", "tags": "10011100110111100111001010010100011010000001010000110001011001111111010121122121211112211111222221211221122211222122111111112222111221221211222211111111111111111111111", "positions_angstrom": [[-0.267, 4.895, 16.856], [4.109, 6.675, 7.136], [1.584, 4.051, 7.66], [1.756, 7.09, 9.842], [10.179, 5.494, 10.515], [1.318, 5.627, 10.312], [2.352, 7.379, 5.383], [8.678, 5.124, 7.276], [2.238, 5.257, 11.586], [2.982, 1.454, 9.868], [1.629, 8.667, 6.104], [8.819, 4.577, 10.578], [3.387, 7.986, 12.417], [1.879, 8.602, 9.291], [9.831, 9.648, 12.268], [1.655, 8.47, 7.73], [7.398, 9.168, 8.192], [4.853, 7.365, 11.972], [0.37, 10.37, 11.258], [7.108, 3.678, 17.712], [3.836, 0.393, 5.961], [2.869, 3.189, 7.192], [4.882, 6.285, 10.785], [0.127, 3.354, 7.495], [5.94, 5.42, 14.169], [7.943, 5.652, 5.912], [7.91, 9.407, 5.092], [0.718, 9.495, 9.966], [6.96, 10.434, 7.272], [1.642, 0.17, 12.252], [5.672, 6.67, 7.556], [6.789, 10.482, 5.652], [5.194, 10.15, 5.411], [3.308, 9.337, 9.49], [0.781, 7.025, 13.204], [5.534, 3.272, 6.318], [2.261, 7.57, 13.63], [0.074, 8.82, 5.616], [6.182, 8.06, 8.252], [6.534, 6.389, 6.225], [7.602, 4.289, 5.04], [2.514, 9.981, 5.709], [3.943, 3.288, 5.962], [5.685, 8.614, 11.404], [9.007, 8.393, 5.818], [6.975, 9.968, 13.767], [3.984, 0.674, 7.567], [2.973, 6.073, 6.13], [8.116, 2.613, 6.943], [3.692, 1.853, 5.207], [8.844, 2.135, 20.028], [1.78, 4.416, 9.266], [9.042, 3.619, 7.791], [3.614, 4.779, 5.308], [7.008, 1.477, 5.007], [5.112, 3.733, 10.415], [8.846, 6.849, 5.266], [6.438, 1.404, 18.797], [10.31, 1.348, 10.806], [8.65, 8.45, 7.417], [5.913, 5.393, 8.524], [3.901, 0.35, 9.184], [9.02, 3.535, 11.832], [10.269, 2.428, 12.017], [6.422, 9.92, 10.811], [5.824, 5.112, 10.132], [5.822, 3.995, 13.335], [5.352, 0.312, 9.976], [7.038, 2.917, 5.777], [7.624, 9.593, 9.744], [1.665, 5.462, 6.881], [6.973, 0.09, 12.203], [0.144, 5.521, 23.672], [3.86, -0.058, 17.722], [0.34, 3.24, 15.905], [7.784, 7.262, 21.663], [5.063, 0.267, 21.858], [5.404, 9.719, 14.146], [7.828, 2.01, 23.618], [3.798, 9.08, 20.073], [0.138, 2.021, 23.677], [7.986, 0.335, 19.597], [-0.185, 5.892, 18.484], [7.251, 7.556, 19.544], [4.242, 3.078, 14.732], [0.136, 9.024, 23.679], [6.536, 3.762, 23.245], [4.777, 0.233, 19.434], [6.456, 9.484, 19.787], [5.582, 7.549, 18.471], [5.554, 6.715, 13.286], [10.126, 4.265, 14.278], [7.784, 3.76, 21.66], [7.828, 9.007, 23.624], [5.063, 3.767, 21.855], [1.286, 7.272, 23.25], [-0.187, 0.269, 21.861], [7.207, 1.499, 16.773], [2.534, 7.278, 21.663], [3.843, 1.968, 19.99], [8.576, 7.264, 17.937], [7.784, 0.259, 21.665], [5.063, 7.27, 21.857], [0.726, 1.137, 15.6], [1.343, 4.997, 13.467], [-0.189, 7.272, 21.863], [3.948, 2.018, 22.144], [6.534, 7.262, 23.248], [1.146, 10.165, 18.01], [1.606, 2.695, 17.705], [1.284, 0.272, 23.253], [7.833, 5.506, 23.618], [9.199, 2.016, 22.147], [6.292, 7.09, 16.06], [5.387, 2.015, 23.672], [2.579, 9.023, 23.623], [9.908, 8.649, 15.958], [6.061, 2.354, 15.37], [7.724, 3.849, 19.561], [10.024, 9.119, 17.938], [2.867, 3.692, 19.277], [7.822, 0.593, 14.649], [3.519, 7.004, 17.211], [2.181, 0.942, 16.996], [2.534, 3.77, 21.659], [2.584, 5.522, 23.613], [2.582, 2.025, 23.621], [9.201, 5.516, 22.146], [4.085, 3.756, 17.717], [9.03, 9.037, 19.884], [1.495, 5.16, 19.163], [9.197, 9.019, 22.15], [6.533, 0.262, 23.25], [6.658, 5.56, 19.59], [5.39, 5.516, 23.669], [3.951, 5.519, 22.141], [3.931, 5.374, 19.877], [-0.187, 3.767, 21.861], [9.169, 5.218, 19.947], [0.752, 7.625, 18.584], [1.289, 3.769, 23.248], [3.947, 9.019, 22.148], [5.386, 9.015, 23.676], [2.534, 0.276, 21.666], [2.816, 6.196, 14.266], [6.379, -0.418, 16.78], [4.93, 4.971, 15.379], [8.769, 3.537, 9.351], [2.233, 8.992, 14.467], [2.158, 3.692, 14.907], [7.941, 3.114, 14.062], [8.299, 7.158, 15.565], [1.153, 3.196, 12.18], [7.911, 8.67, 14.065], [8.771, 0.276, 17.743], [3.469, 1.209, 15.31], [4.93, 8.7, 16.41], [9.734, 1.722, 13.361], [5.391, 5.42, 17.627], [8.825, 2.582, 15.95], [7.387, 5.302, 10.715], [2.886, 7.281, 19.228], [-0.456, 10.134, 14.315], [3.846, 2.236, 12.926], [3.207, 3.138, 11.021], [7.548, 5.37, 14.542], [3.429, 0.112, 13.379]]}, "run_times": ["melt and quench of 2 cells with the learned potential PET-MAD, 64 runs (167 atoms): 2,022 to 11,481 s each on 4 vCPUs (AMD EPYC, Intel Xeon).", "r²SCAN relaxation, 128 runs (167 atoms): 419 to 11,751 s each on 16 vCPUs (AMD EPYC, Intel Xeon).", "HSE06 single point, 4 runs (167 atoms): 603 to 1,278 s each on 16 vCPUs (AMD EPYC, Intel Xeon)."]}